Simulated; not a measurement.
{"formula": "La2RuCu", "space_group": "Fm-3m", "property": "orbital make-up of the electronic states", "method": {"name": "r²SCAN, with Löwdin's projections of the states", "program": "our DFT code", "known_error": "In our tests on 61 crystals, our DFT code and VASP agreed within 0.05 eV on a centre and 1 point on a share nine times in ten, but another choice of orbitals often changes a share by 10 to 60% of itself, and typically moves a centre by 0.1 eV, or by 0.3 for an early metal's d and 0.7 for a metal's p."}, "notes": ["Our DFT code projects the states on free atoms' orbitals, made orthogonal by Löwdin's method, and our own script averages over energy, so counts and shares are approximate.", "A shell's centre is the mean energy of the middle 80% of its filled states, over all its element's atoms, and its marks are the means around their 10% and 90% points. Its count includes its share of the bonds, so a formally empty shell has one too.", "Energies are from the Fermi level, and states are counted down to −12 eV, or −17 for La 5d. A shell may have gaps between its marks, so its centre is a mean and needn't be a level. Weight in a distant band can pull a mark far out, and the centre too.", "Densities of states are of both spins, and are converged to about 5%, except beside narrow peaks and in dips. Those at the Fermi level are averaged over about 0.1 eV, so beside a steep edge they take in its tail.", "The rest of the states lies in shells that aren't named, such as most elements' outer s, or in no orbital, as between the atoms. Most metals' empty p shells aren't projected on, so their neighbours' counts and shares take in part of that weight.", "The d shell of La is wide enough to take in part of the neighbours' states, so its weight in the filled states and at the Fermi level can be too high.", "The f shell of La is empty in the free atom, so its count is mixed in from other states, and its weight in the filled states and at the Fermi level depends much on the projection."], "caution": "The crystal's structure or ground state is in some doubt; see the notes after the results.", "values": {"filled_shells": {"La 5d": {"electrons_per_atom": 2.3, "centre_eV": -2.17, "lower_mark_eV": -3.8, "upper_mark_eV": -0.6}, "La 4f": {"electrons_per_atom": 0.2, "centre_eV": -1.59, "lower_mark_eV": -3.2, "upper_mark_eV": -0.4}, "Ru 4d": {"electrons_per_atom": 7.4, "centre_eV": -1.61, "lower_mark_eV": -2.6, "upper_mark_eV": -0.9}, "Cu 3d": {"electrons_per_atom": 9.7, "centre_eV": -3.18, "lower_mark_eV": -3.4, "upper_mark_eV": -2.5}}, "states_at_the_fermi_level_per_eV_per_atom": 0.66, "mean_states_per_eV_per_atom_in_ranges_from_the_fermi_level": {"−1.5 to 0 eV": 0.93, "−0.3 to 0 eV": 0.5, "0 to 0.3 eV": 0.82, "0 to 1.5 eV": 0.83}, "shares_at_the_fermi_level_percent": {"La 5d": 44, "Ru 4d": 25, "La 4f": 7, "Cu 3d": 3, "the rest": 21}, "states_at_the_fermi_level_per_eV_per_atom_of_its_element": {"La 5d": 0.57, "La 4f": 0.09, "Ru 4d": 0.66, "Cu 3d": 0.079}}, "structure": {"cell": {"a": 7.171}, "sites": [["La", "8c", 0.25, 0.25, 0.25], ["Ru", "4a", 0, 0, 0], ["Cu", "4b", 0.5, 0.5, 0.5]], "relaxed_in": "r²SCAN", "starting_structure": "a calculated one from the Materials Project"}, "ground_state": {"method": "r²SCAN", "program": "our DFT code", "energy_above_hull_meV_per_atom": 103, "magnetic_order": "none"}, "notes_on_the_results": {"notes": ["Within 1.5 eV of the Fermi level the density of states, per eV and atom and averaged over about 0.1 eV, is highest (3.00) at −1.45 eV. It stays above half of that from −2.12 to −1.27 eV, which reaches beyond those 1.5 eV. Within 1.5 eV of the Fermi level it is lowest (0.26) at −0.45 eV.", "The remaining notes are on the crystal's structure and ground state.", "Another structure of this formula, one from OQMD in space group P2_1/m, lies 83 meV per atom below the crystal."]}, "run_times": {"this_property": ["Our DFT code, r²SCAN single point with density of states (4 atoms, 9×9×9 k-mesh, 16×16×16 k-mesh for the density of states): 20 s on 4 vCPUs (Intel Xeon)."]}}